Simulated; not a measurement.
{"formula": "Y2RuAu", "space_group": "P4/mmm", "property": "Mössbauer parameters", "of": {"nucleus": "197Au"}, "method": {"name": "r²SCAN", "program": "dft", "known_error": "Those of linear gold(I) were 11 to 38% too small, and those of square-planar gold(III) up to 1.9 mm/s off, most of all where the measured one is near zero."}, "notes": ["Spin–orbit coupling is left out, which can move the gradients at and beside Au. In our tests it moved some heavy elements' by next to nothing, and Bi's in Bi₂Se₃ by over half.", "The line was fitted to shifts from −1.47 to +2.45 mm/s, so one outside that range may be further off."], "values": {"sites": {"Au": {"isomer_shift_mm_per_s": null, "quadrupole_splitting_mm_per_s": -0.86, "Vzz_1e21_V_per_m2": -8.12, "asymmetry": 0, "Vzz_axis": "along c"}}}, "structure": {"cell": {"a": 3.452, "c": 7.148}, "sites": [["Y", "2g", 0, 0, 0.2324], ["Ru", "1c", 0.5, 0.5, 0], ["Au", "1d", 0.5, 0.5, 0.5]], "relaxed_in": "r²SCAN", "starting_structure": "a calculated one from the Alexandria database"}, "ground_state": {"method": "r²SCAN", "program": "dft", "energy_above_hull_meV_per_atom": 0, "magnetic_order": "none"}, "notes_on_the_results": {"notes": ["The parameters are for atoms at rest. Velocities are for the γ ray of 77.3 keV. The splitting has the sign of eQVzz, for the ground level's tabulated quadrupole moment Q of +547 mb (Stone, IAEA, INDC(NDS)-0833, 2021).", "At Au the isomer shift comes out as +6.34 mm/s.", "By Löwdin's projections in the DFT code, Au's d orbitals hold 9.62 electrons, and dxy + dx²−y² − (dxz + dyz)/2 − dz² is +0.01, with z along the axis of Vzz. These counts move charge from anions to cations, so they compare only between sites with like neighbours, and to about 0.03 electron. A positive imbalance makes Vzz more positive, but uneven p orbitals, which aren't counted, often outweigh it.", "The isomer shift is against a source in Pt, from the density at the nucleus by a straight line that is fitted to the measured shifts of 12 sites. It misses those by nearly a fifth of their range, so the shift isn't given as a value."]}, "run_times": {"this_property": ["r²SCAN single point with electric field gradients (4 atoms, 11,264 k-points): 3.0 min on 4 vCPUs (Intel Xeon).", "r²SCAN single point with electric field gradients on a coarser k-mesh as a check (4 atoms, 4,624 k-points): 61 s on 4 vCPUs (Intel Xeon).", "r²SCAN single point (4 atoms, 2,400 k-points): 20 s on 4 vCPUs (AMD EPYC).", "Together these used 17 vCPU-minutes."]}}